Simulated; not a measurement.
{"formula": "Zr6Cu5Zn", "space_group": "Immm", "property": "Bader charges", "method": {"name": "r²SCAN, with Bader's analysis of the density", "program": "our DFT code", "known_error": "In our tests on over 100 crystals, our DFT code's and VASP's mean charges of an element differed by 0.01 e in the median, and by about 0.3 e at most, in perchlorates, where our DFT code's match a calculation with all the electrons."}, "notes": ["A Bader charge is not an oxidation state: in a salt it's usually smaller, and in an alloy it also counts how the atoms share the space.", "Our own script averages the atoms' charges, and gives any maximum of the density on a bond between two like atoms of a non-metal or metalloid to those atoms.", "Electrons between the atoms, as in an electride, count as an atom's unless the density has a maximum there.", "The remaining notes are on the crystal's structure and ground state.", "r²SCAN can give a metal moments that are too large, or that the real one lacks, and can choose the wrong order."], "structure": {"cell": {"a": 4.629, "b": 6.545, "c": 13.905}, "sites": [["Zr", "4g", 0, 0.2451, 0], ["Zr", "8l", 0, 0.2522, 0.3306], ["Cu", "2b", 0, 0.5, 0.5], ["Cu", "4i", 0, 0, 0.1645], ["Cu", "4j", 0.5, 0, 0.3389], ["Zn", "2c", 0.5, 0.5, 0]], "relaxed_in": "r²SCAN", "starting_structure": "a calculated one from the Alexandria database"}, "values": {"mean_charges_e": {"Zr": 1.24, "Cu": -1.27, "Zn": -1.09}, "mean_basin_volumes_Å3": {"Zr": 16.0, "Cu": 19.1, "Zn": 19.4}}, "ground_state": {"method": "r²SCAN", "program": "our DFT code", "energy_above_hull_meV_per_atom": 49, "magnetic_order": "ferromagnetic"}, "run_times": {"this_property": ["Our DFT code, r²SCAN single point with Bader charges (12 atoms, 432 k-points, spin-polarised): 56 s on 16 vCPUs (Intel Xeon)."]}}